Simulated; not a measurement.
{"formula": "LuNiO3", "space_group": "P2_1/c", "property": "surface energy and band edges", "of": {"face": "(1 1 1)", "termination": "3 O, with O at 0.17 Å beneath it as cut"}, "method": {"name": "r²SCAN on a slab", "program": "dft", "known_error": "Magnets with a gap are untested, and on ten faces of other crystals ionisation energies were on average 0.8 eV too low in r²SCAN and 0.4 eV off in HSE06, and up to 1.7 and 1.1 too low."}, "notes": ["Those differ slightly, which adds to the error of any difference between the runs, and can by itself fail a check.", "The slab was started in the crystal's magnetic order, and no other was tried at the face.", "The band edges given are the crystal's own.", "The surface stress is rough: in our test on one face of a metal, it went from 0.8 to 1.9 N/m with the mesh and the thickness.", "The moments are sizes, for each element's outermost atoms, however deep those lie. Each is within a sphere whose radius is about 0.4 of its atom's shortest bond, so a change in that bond at the face changes the value by that alone.", "The cut breaks 15.4 Lu–O (2.22 to 2.57 Å) and 10.3 Ni–O (1.90 to 1.96 Å) bonds per nm², for the two new faces together.", "The slab's atoms weren't shaken in DFT, so any distortion that orders the orbitals at the face may have been missed. In our tests with a U on six faces whose ions have a choice of orbitals, shaking lowered two surface energies, by 12 and 23%.", "The slab is bare and stoichiometric. A learned potential (PET-OMat) chose its cut and starting positions, from which r²SCAN relaxed it, with its middle held. A reconstruction may have been missed.", "The remaining notes are on the crystal's structure and ground state.", "The measured crystal that matches it was made under high pressure, and may be only metastable at normal pressure.", "r²SCAN can choose the wrong magnetic order, or give one to a crystal that really has none."], "caution": "Some of these results are doubtful; see the notes after them.", "structure": {"cell": {"a": 5.09, "b": 5.474, "c": 8.904, "beta": 124.68}, "sites": [["Lu", "4e", 0.2271, 0.0783, 0.7497], ["Ni", "2a", 0, 0, 0], ["Ni", "2d", 0.5, 0, 0.5], ["O", "4e", 0.142, 0.1884, 0.4462], ["O", "4e", 0.2603, 0.7016, 0.4435], ["O", "4e", 0.3667, 0.0358, 0.2551]], "relaxed_in": "r²SCAN", "starting_structure": "a measured one from the Crystallography Open Database", "slab": {"atoms": 120, "thickness_A": 15.7, "surface_cell": {"a": 7.47, "b": 10.45, "gamma": 93.1}}}, "values": {"surface_energy_J_per_m2": 1.56, "ionisation_energy_eV": 6.0, "electron_affinity_eV": 5.73, "work_function_eV": 5.92, "gap_at_face_eV": 0.0, "tensile_surface_stress_averaged_over_directions_N_per_m": 1.9, "outer_atoms_move_out_from_slab_middle_A": {"O": {"least": -0.21, "greatest": 0.01}}, "moment_within_spheres_of_topmost_atoms_μB": {"Ni": {"least": 0.83, "greatest": 1.42}}, "their_moment_within_spheres_in_the_crystal_μB": {"Ni": {"least": 0.47, "greatest": 1.33}}}, "ground_state": {"method": "r²SCAN", "program": "dft", "energy_above_hull_meV_per_atom": 0, "magnetic_order": "ferromagnetic"}, "notes_on_the_results": {"notes": ["The slab has no gap. That may be because its faces have states of their own, but also because its d or f electrons have filled other orbitals than in the crystal, so all its values are doubtful.", "A calculation of the band edges in HSE06 failed.", "In r²SCAN+U (U = 2.4 eV on Ni) the crystal has a gap of 0.45 eV. Here it's relaxed and cut without the U, which our slabs keep only for closed shells, or for magnets with a clear gap. The slab's d or f electrons may still have settled in other orbitals than the crystal's, which isn't checked directly.", "The remaining notes are on the crystal's structure and ground state.", "The crystal's structure is within 0.1 Å of space group Pnma.", "Learned potentials relaxed some other structures of this formula and put them higher, and DFT didn't calculate them, so one may still be lower.", "The gap depends on the magnetic order: on the k-points of the final runs in r²SCAN, an order with opposed spins at +11.8 meV per Ni has a gap about 0.6 eV wider than the given order's.", "Without a U, the gap in r²SCAN of a compound with moments on an open d shell can be several times too narrow."]}, "run_times": {"this_property": ["The learned potential PET-OMat, first guess at the structure, which DFT may not use (20 atoms): 12 s on 4 vCPUs (Intel Xeon).", "The learned potential PET-OMat, screening and relaxations of candidate slabs, 4 runs: from 1.9 min (at most 96 atoms, 1 face) to 4.3 min (at most 96 atoms, 13 faces) on 16 vCPUs (AMD EPYC), summing to 12 min.", "r²SCAN relaxation in a fixed cell, 10 runs (spin-polarised, cell with vacuum): from 2.0 min (40 atoms, 20 k-points, 6 steps) to 7.9 min (80 atoms, 15 k-points, 7 steps) on 16 vCPUs (AMD EPYC), summing to 45 min.", "r²SCAN single point, 16 runs (spin-polarised): from 20 s (20 atoms, 180 k-points) to 12 min (120 atoms, 18 k-points, cell with vacuum) on 16 vCPUs (AMD EPYC), summing to 58 min.", "r²SCAN single point, 3 runs (spin-polarised, cell with vacuum): from 4.7 min (60 atoms, 88 k-points) to 9.9 min (60 atoms, 110 k-points) on 32 vCPUs, summing to 21 min.", "HSE06 single point with band energies (20 atoms, 36 k-points, bands at 9 k-points, spin-polarised): 90 s on 16 vCPUs (AMD EPYC).", "r²SCAN single point with band energies (20 atoms, 36 k-points, bands at 1 k-point, spin-polarised): 20 s on 4 vCPUs (AMD EPYC).", "r²SCAN single point with band energies, 2 runs (spin-polarised): 17 s (20 atoms, 96 k-points, bands at 1 k-point) and 15 min (120 atoms, 18 k-points, bands at 22 k-points, cell with vacuum) on 16 vCPUs (AMD EPYC).", "HSE06 single point, unfinished (80 atoms, 6 k-points, spin-polarised, cell with vacuum): 5.0 h on 32 vCPUs (AMD EPYC).", "r²SCAN single point (60 atoms, 110 k-points, spin-polarised, cell with vacuum): 23 min on 32 vCPUs (AMD EPYC).", "HSE06 single point, 2 runs (40 atoms, spin-polarised, cell with vacuum): 77 min (12 k-points) and 2.4 h (16 k-points) on 16 vCPUs (AMD EPYC).", "HSE06 single point (80 atoms, 6 k-points, spin-polarised, cell with vacuum): 2.3 h on 32 vCPUs (AMD EPYC).", "r²SCAN relaxation in a fixed cell (120 atoms, 15 k-points, spin-polarised, cell with vacuum, 5 steps): 3.8 h on 16 vCPUs (AMD EPYC).", "Together these used 413 vCPU-hours.", "These runs were for 4 cuts of its faces together."]}}